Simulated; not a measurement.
{"formula": "BaY2S4", "space_group": "Pnma", "property": "surface energy and band edges", "of": {"face": "(0 0 1)", "termination": "S, with BaS at 0.78 Å beneath it as cut"}, "method": {"name": "r²SCAN+rVV10 on a slab, with HSE06 for the band edges that are marked so", "program": "dft", "known_error": "In our tests on ten faces, ionisation energies were on average 0.4 eV off in HSE06 and 0.8 in r²SCAN, and up to 1.1 and 1.7 too low (MgO), and seven faces' affinities 0.3 and 0.4 eV off on average, and up to 0.9 and 1.2; the surface energy is untested."}, "notes": ["Those differ slightly, which adds to the error of any difference between the runs, and can by itself fail a check.", "The band edges are the crystal's own, and leave out the face's states in the gap.", "The cut breaks 12.2 Ba–S (3.26 to 3.37 Å) and 4.1 Y–S (2.76 Å) bonds per nm², for the two new faces together.", "The slab is bare and stoichiometric. A learned potential (PET-OMat) chose its cut and starting positions, from which r²SCAN+rVV10 relaxed it, with its middle held. A reconstruction may have been missed.", "The remaining notes are on the crystal's structure and ground state.", "The gap in r²SCAN+rVV10 is typically 20 to 30% too narrow, by our tests."], "values": {"surface_energy_J_per_m2": 0.83, "ionisation_energy_eV": 5.82, "electron_affinity_eV": 3.73, "ionisation_energy_hse06_eV": 6.16, "electron_affinity_hse06_eV": 3.51, "gap_at_face_eV": 1.96, "filled_surface_states_above_valence_top_eV": 0.14, "tensile_surface_stress_averaged_over_directions_N_per_m": 0.3, "outer_atoms_move_out_from_slab_middle_A": {"S": -0.1}}, "structure": {"cell": {"a": 12.217, "b": 4.031, "c": 14.492}, "sites": [["Ba", "4c", 0.2424, 0.25, 0.1618], ["Y", "4c", 0.0678, 0.25, 0.3916], ["Y", "4c", 0.0788, 0.25, 0.8984], ["S", "4c", 0.0818, 0.25, 0.5774], ["S", "4c", 0.2925, 0.25, 0.8358], ["S", "4c", 0.3748, 0.25, 0.5234], ["S", "4c", 0.478, 0.25, 0.283]], "relaxed_in": "r²SCAN+rVV10", "starting_structure": "a calculated one from the Materials Project", "slab": {"atoms": 56, "thickness_A": 29.0, "surface_cell": {"a": 4.03, "b": 12.22, "gamma": 90.0}}}, "ground_state": {"method": "r²SCAN+rVV10", "program": "dft", "energy_above_hull_meV_per_atom": 0, "magnetic_order": "none"}, "run_times": {"this_property": ["The learned potential PET-OMat, first guess at the structure, which DFT may not use (28 atoms): 6 s on 4 vCPUs (Intel Xeon).", "The learned potential PET-OMat, screening and relaxations of candidate slabs, 3 runs (at most 128 atoms): from 36 s (1 face) to 3.8 min (13 faces) on 16 vCPUs (Intel Xeon), summing to 6.2 min.", "r²SCAN+rVV10 relaxation in a fixed cell, 6 runs (cell with vacuum): from 26 s (28 atoms, 8 k-points, 5 steps) to 97 s (84 atoms, 4 k-points, 7 steps) on 16 vCPUs (AMD EPYC), summing to 5.1 min.", "r²SCAN+rVV10 single point, 7 runs: from 10 s (28 atoms, 30 k-points) to 91 s (84 atoms, 10 k-points, cell with vacuum) on 16 vCPUs (AMD EPYC), summing to 5.6 min.", "r²SCAN+rVV10 single point, 5 runs (28 atoms): from 16 s (3 k-points, cell with vacuum) to 43 s (10 k-points, cell with vacuum) on 4 vCPUs (AMD EPYC), summing to 2.4 min.", "r²SCAN+rVV10 single point with band energies, 3 runs (10 k-points, cell with vacuum): from 77 s (56 atoms, bands at 21 k-points) to 2.6 min (84 atoms, bands at 15 k-points) on 16 vCPUs (AMD EPYC), summing to 5.7 min.", "r²SCAN+rVV10 single point with band energies (28 atoms, 12 k-points, bands at 1 k-point): 20 s on 4 vCPUs (AMD EPYC).", "HSE06 single point (28 atoms, 12 k-points): 24 s on 32 vCPUs (AMD EPYC).", "HSE06 single point, 2 runs (28 atoms, 3 k-points, cell with vacuum): 1.9 to 2.3 min each on 16 vCPUs (AMD EPYC).", "Together these used 7.5 vCPU-hours.", "These runs were for 3 cuts of its faces together."]}}